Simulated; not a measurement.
{"formula": "NaCdIn2(PO4)3", "space_group": "C2/c", "property": "effective masses", "method": {"name": "r²SCAN without spin–orbit coupling or phonons, as the bare bands' conductivity masses, averaged over each edge's carriers at 300 K", "program": "The DFT code and BoltzTraP2 26.3.1", "known_error": "We have no test on bands as narrow as its holes', whose masses depend strongly on the functional, and whose real carriers often hop as small polarons, while in our tests the electrons' masses of 12 semiconductors were 8% off HSE06's."}, "notes": ["A carrier's mass is the harmonic mean over directions.", "The distance to the next band is the least at one k-point, among the states within 0.1 eV of the edge.", "Coordinates of k are in the reciprocal axes of the conventional cell.", "The remaining notes are on the crystal's structure and ground state.", "The gap in r²SCAN is typically 20 to 30% too narrow, by our tests."], "structure": {"cell": {"a": 12.568, "b": 12.994, "c": 6.599, "beta": 115.32}, "sites": [["Na", "4a", 0, 0, 0], ["Cd", "4e", 0, 0.2378, 0.25], ["In", "8f", 0.2199, 0.3499, 0.131], ["P", "4e", 0, 0.7873, 0.25], ["P", "8f", 0.2443, 0.3901, 0.6364], ["O", "8f", 0.0471, 0.282, 0.9606], ["O", "8f", 0.0932, 0.1401, 0.7351], ["O", "8f", 0.1257, 0.1009, 0.3151], ["O", "8f", 0.1732, 0.3373, 0.4064], ["O", "8f", 0.1914, 0.4943, 0.6458], ["O", "8f", 0.2298, 0.3192, 0.8151]], "relaxed_in": "r²SCAN", "starting_structure": "a measured one from the Crystallography Open Database"}, "values": {"electron_mass_mₑ": 0.45, "electron_masses_by_direction_mₑ": {"at 5° from c": 0.42, "along b": 0.44, "at 5° from the normal to the bc plane": 0.51}, "electron_density_of_states_mass_mₑ": 0.45, "effective_density_of_conduction_states_at_300_K_per_cm3": 7.5e+18, "conduction_bottom_at": "Γ", "distance_to_the_next_conduction_band_eV": 1.62, "hole_mass_mₑ": 8.3, "hole_masses_by_direction_mₑ": {"at 12° from a": 5.2, "along b": 7.7, "at 12° from the normal to the ab plane": 26}, "hole_density_of_states_mass_mₑ": 9.3, "effective_density_of_valence_states_at_300_K_per_cm3": 7.1e+20, "valence_top_at": "near k = (0.17, 0, −0.37)", "distance_to_the_next_valence_band_eV": 0.0}, "ground_state": {"method": "r²SCAN", "program": "dft", "energy_above_hull_meV_per_atom": 0, "magnetic_order": "none"}, "run_times": {"this_property": ["r²SCAN single point with band energies, 5 runs (38 atoms, 24 k-points): from 18 s (bands at 39 k-points) to 68 s (bands at 243 k-points) on 16 vCPUs (AMD EPYC), summing to 4.2 min.", "r²SCAN single point with band energies (38 atoms, 24 k-points, bands at 1 k-point): 22 s on 4 vCPUs (AMD EPYC).", "BoltzTraP2, band interpolation and Boltzmann transport (38 atoms, 12 bands, 389 irreducible k-points): 6 s on 4 vCPUs (AMD EPYC).", "Together these used 68 vCPU-minutes."]}}